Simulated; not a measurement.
{"formula": "Ca3(BO3)2", "space_group": "R-3c", "property": "point defect", "of": {"defect": "Li on Ca's site"}, "method": {"name": "HSE06 supercell at one k-point, with the atoms held where r²SCAN left them after a search in PBEsol, and corrected for its size", "program": "VASP 6.6.1, with our DFT code for the band gap and the permittivities, and pydefect 0.10.1 for the correction", "known_error": "Only two deep acceptors' levels were checked, which were 0.06 and 0.13 eV deeper than measured; it binds localised holes less deeply than our study in r²SCAN, by up to 2 eV in the widest gaps."}, "notes": ["Charges from +1 to −1 were calculated, in a supercell of 88 atoms whose images lie 10.7 Å apart. There, at one mean-value k-point, away from Γ, VASP relaxed eight defect structures with PBEsol, and then, with r²SCAN, the best at each charge that the defect held. A relaxation stops, often at its first step in the second functional, once it is predicted to gain under 4 meV more in the first or 8 meV in the second, and that gain is counted. One that runs out of steps may have up to 50 meV left. The size correction (after Kumagai and Oba) uses a static permittivity of 9.1 to 12.4 by axis.", "Only the nearest neighbours are listed, so longer bonds may be left out.", "The remaining notes are on the crystal's structure and ground state.", "The gap in r²SCAN is typically 20 to 30% too narrow, by our tests."], "caution": "Some of these results are doubtful; see the notes after them.", "structure": {"cell": {"a": 8.624, "c": 11.773}, "sites": [["Ca", "18e", 0.3586, 0, 0.25], ["B", "12c", 0, 0, 0.1174], ["O", "36f", 0.0129, 0.1663, 0.385]], "relaxed_in": "r²SCAN", "starting_structure": "a measured one from the Crystallography Open Database"}, "values": {"host_band_gap_eV": 6.75, "stable_charges": [0, -1], "further_charges_may_be_stable": true, "transition_levels": [{"charges": "0/-1", "above_valence_band_eV": 0.79, "below_conduction_band_eV": 5.96}]}, "ground_state": {"method": "r²SCAN", "program": "our DFT code", "energy_above_hull_meV_per_atom": 0, "magnetic_order": "none"}, "notes_on_the_results": {"notes": ["VASP then ran HSE06 on three of the defect's structures and on the perfect cell, with the atoms held. Those are the states that were stable in r²SCAN or might become so, and the hybrid hasn't tested any other charge. The valence-band top is the perfect cell's highest level, moved by r²SCAN's step from its k-point to the true top, and the gap of 6.8 eV is HSE06's by our DFT code.", "As the Fermi level rises through the gap, the defect's charge goes from 0 to −1. (0/−1) lies 0.79 eV above the valence-band top and 5.96 eV below the conduction-band bottom. No positive state was found to be stable in the gap (but no starting structure put a second hole into the first one's distortion).", "Counting from the valence-band top, the study from r²SCAN's energies, in the same gap, has (0/−1) at 1.56 eV. That study's energy at a charge of 0 isn't plain r²SCAN's, whose self-interaction tends to spread a carrier. The trapped hole's energy is taken from its orbital, as calculated in the same structure without that carrier.", "At a charge of −1, it has 4 O at 1.98 to 2.39 Å and 1 B at 2.96 Å, where Ca had 8 O at 2.34 to 2.72 Å and 2 B at 2.80 Å (of which 1 B is now 3.00 Å away and 4 O are now 2.86 to 3.14 Å away), and lies 0.5 Å off the site. At a charge of 0, with one unpaired electron and 79% of the atoms' spin on two O, it has 4 O at 1.94 to 2.50 Å and 1 B at 2.80 Å, where Ca had 8 O at 2.34 to 2.72 Å and 2 B at 2.80 Å (of which 1 B is now 3.09 Å away and 4 O are now 2.80 to 3.21 Å away), and lies 0.6 Å off the site.", "With self-interaction taken out, the study in r²SCAN traps a hole 1.56 eV from the valence-band top, at a charge of 0. Methods can differ by half an eV or more on such a carrier, even on one structure.", "HSE06 often makes so wide a gap too narrow, by a few tenths of an eV or, in the widest, by over 2 eV, so levels may lie further from one edge or both than is given, and one just inside the true gap may be missed.", "The remaining notes are on the crystal's structure and ground state.", "Learned potentials relaxed some other structures of this formula and put them higher, and DFT didn't calculate them, so one may still be lower."]}, "run_times": {"this_property": ["Our DFT code, r²SCAN single point (22 atoms, 50 k-points): 4 s on 4 vCPUs (AMD EPYC 9R45).", "Our DFT code, HSE06 single point with band energies (22 atoms, 3×3×3 k-mesh, bands at 1 k-point): 49 s on 16 vCPUs (AMD EPYC).", "Our DFT code, r²SCAN single point with band energies (22 atoms, 108 k-points, bands at 4 k-points): 10 s on 4 vCPUs (AMD EPYC).", "Our DFT code, r²SCAN DFPT Γ-point phonons, permittivity and Born charges with their ground state (22 atoms, 50 k-points, further k-points of its own for the field's response): 35 s on 16 vCPUs (AMD EPYC).", "pydefect, finite-size charge corrections, 16 runs: 2 to 4 s each on 4 vCPUs, summing to 38 s.", "Its runs, timed or not, include those on the perfect crystal, and the semilocal search for the defect's structures."]}}